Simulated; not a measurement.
{"formula": "EuIn", "space_group": "P4/mmm", "property": "magnetic moments under pressure", "method": {"name": "r²SCAN, from cells of slightly less and more volume with the shape and atoms relaxed, at 0 K", "program": "dft", "known_error": "In our tests of r²SCAN on three strongly magnetic metals, the net moment's fall with pressure was within 12% of the measured one in two of them, but three times too small in YFe₂, and in 29 crystals whose d ln m/d ln V was 1 or more, another meta-GGA found no magnetic order in half, and typically differed by a factor of two in the rest."}, "notes": ["The remaining notes are on the crystal's structure and ground state.", "r²SCAN puts Eu's filled 4f levels too high, which narrows the gap of a compound of divalent Eu or closes it, and its volume can be 5% too small.", "r²SCAN can choose the wrong magnetic order in a metal."], "values": {"log_moment_slope_with_log_volume": 0.02, "hydrostatic_bulk_modulus_GPa": 37.0}, "structure": {"cell": {"a": 3.967, "c": 3.884}, "sites": [["Eu", "1a", 0, 0, 0], ["In", "1d", 0.5, 0.5, 0.5]], "relaxed_in": "r²SCAN", "starting_structure": "a calculated one from the Materials Project"}, "ground_state": {"method": "r²SCAN", "program": "dft", "energy_above_hull_meV_per_atom": 15, "magnetic_order": "antiferromagnetic"}, "notes_on_the_results": {"notes": ["With 2% less and more volume (steps of 0.02 in ln V), and the shape and atoms relaxed, in the same magnetic order, the pressure changes by +0.77 and −0.71 GPa, which is a bulk modulus of 37.0 GPa. Each 1% of volume changes a by 0.31% and c by 0.38%.", "The integral of the spin density's size, which is 3.62 μB per atom, changes by −0.03% when squeezed and by +0.04% when stretched, so d ln m/d ln V is 0.02.", "The remaining notes are on the crystal's structure and ground state.", "The crystal's structure is within 0.1 Å of space group Pm-3m.", "The crystal lies 15 meV per atom above another structure of this formula, one built by analogy with a form of CaIn, in space group I4/mmm.", "The starting and relaxed structures are both distorted forms of one more symmetric crystal, but about different axes of it. The given structure, and any values by direction, are those of one domain of that distortion. A mixture of domains, or warmth, could average the distortion out."]}, "run_times": {"this_property": ["r²SCAN relaxation in a fixed cell, 7 runs (4 atoms, 1,764 k-points, spin-polarised, 1 step): 10 to 26 s each on 16 vCPUs (Intel Xeon), summing to 2.0 min."]}}